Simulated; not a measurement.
{"formula": "NbNi2Zn", "space_group": "P4/mmm", "property": "orbital make-up of the electronic states", "method": {"name": "r²SCAN, with Löwdin's projections of the states", "program": "our DFT code", "known_error": "In our tests on 61 crystals, our DFT code and VASP agreed within 0.05 eV on a centre and 1 point on a share nine times in ten, but another choice of orbitals often changes a share by 10 to 60% of itself, and typically moves a centre by 0.1 eV, or by 0.3 for an early metal's d and 0.7 for a metal's p."}, "notes": ["Our DFT code projects the states on free atoms' orbitals, made orthogonal by Löwdin's method, and our own script averages over energy, so counts and shares are approximate.", "A shell's centre is the mean energy of the middle 80% of its filled states, over all its element's atoms, and its marks are the means around their 10% and 90% points. Its count includes its share of the bonds, so a formally empty shell has one too.", "In our tests against measurement (in arXiv:1505.05245 and arXiv:2007.11150), r²SCAN put the d states of Zn and Cd 1.6 to 3.2 eV too high.", "Energies are from the Fermi level, and states are counted down to −12 eV, or −17 for Nb 4d and Zn 3d. A shell may have gaps between its marks, so its centre is a mean and needn't be a level. Weight in a distant band can pull a mark far out, and the centre too.", "Densities of states are of both spins, and are converged to about 5%, except beside narrow peaks and in dips. Those at the Fermi level are averaged over about 0.1 eV, so beside a steep edge they take in its tail.", "The rest of the states lies in shells that aren't named, such as most elements' outer s, or in no orbital, as between the atoms. Most metals' empty p shells aren't projected on, so their neighbours' counts and shares take in part of that weight."], "values": {"filled_shells": {"Nb 4d": {"electrons_per_atom": 4.4, "centre_eV": -2.52, "lower_mark_eV": -4.4, "upper_mark_eV": -0.5}, "Ni 3d": {"electrons_per_atom": 8.9, "centre_eV": -2.05, "lower_mark_eV": -3.5, "upper_mark_eV": -1.0}, "Zn 3d": {"electrons_per_atom": 10.0, "centre_eV": -7.41, "lower_mark_eV": -7.8, "upper_mark_eV": -6.7}}, "states_at_the_fermi_level_per_eV_per_atom": 0.56, "mean_states_per_eV_per_atom_in_ranges_from_the_fermi_level": {"−1.5 to 0 eV": 1.09, "−0.3 to 0 eV": 0.54, "0 to 0.3 eV": 0.51, "0 to 1.5 eV": 0.56}, "shares_at_the_fermi_level_percent": {"Ni 3d": 50, "Nb 4d": 35, "the rest": 14}, "states_at_the_fermi_level_per_eV_per_atom_of_its_element": {"Nb 4d": 0.79, "Ni 3d": 0.56, "Zn 3d": 0.009}}, "structure": {"cell": {"a": 2.735, "c": 6.847}, "sites": [["Nb", "1a", 0, 0, 0], ["Ni", "2h", 0.5, 0.5, 0.2722], ["Zn", "1b", 0, 0, 0.5]], "relaxed_in": "r²SCAN", "starting_structure": "a calculated one from the Alexandria database"}, "ground_state": {"method": "r²SCAN", "program": "our DFT code", "energy_above_hull_meV_per_atom": 46, "magnetic_order": "none"}, "notes_on_the_results": {"notes": ["Within 1.5 eV of the Fermi level the density of states, per eV and atom and averaged over about 0.1 eV, is highest (2.65) at the lower end of that range. Within 1.5 eV of the Fermi level it is lowest (0.36) at +1.30 eV.", "The remaining notes are on the crystal's structure and ground state.", "Another structure of this formula, one built by analogy with a form of NbCo₂Zn, in space group Fm-3m, lies 13 meV per atom below the crystal."]}, "run_times": {"this_property": ["Our DFT code, r²SCAN single point with density of states (4 atoms, 845 k-points, 5,760-point k-mesh for the density of states): 47 s on 4 vCPUs (Intel Xeon)."]}}